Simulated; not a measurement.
{"formula": "KLiPuCl5", "space_group": "C2/c", "property": "orbital make-up of the electronic states", "method": {"name": "r²SCAN+U (U = 1 eV on Pu), with Löwdin's projections of the states", "program": "dft", "known_error": "We haven't tested it with a U on an f shell, and without a U another choice of orbitals often changes a share by 10 to 60% of itself, and typically moves a centre by 0.1 eV, or by 0.3 for an early metal's d and 0.7 for a metal's p."}, "notes": ["The DFT code projects the states on free atoms' orbitals, made orthogonal by Löwdin's method, and our own script averages over energy, so counts and shares are approximate.", "A shell's centre is the mean energy of the middle 80% of its filled states, over all its element's atoms, and its marks are the means around their 10% and 90% points. Its count includes its share of the bonds, so a formally empty shell has one too.", "Energies are from the valence-band top, and states are counted down to −12 eV, or −17 for K 3p, Pu 6d and Cl 3p. A shell may have gaps between its marks, so its centre is a mean and needn't be a level. Weight in a distant band can pull a mark far out, and the centre too.", "The U lowers the filled states of the shell that it acts on and raises the empty ones, so these figures depend on its size.", "In reality the 5f states of Pu are much changed by spin–orbit coupling and by correlation, which are left out, so their figures are only a rough guide.", "The shares of the highest filled and the lowest empty state are means over any states that are degenerate with them. Those within 0.3 eV can differ, since a flatter band nearby can outweigh that state.", "The rest of the states lies in shells that aren't named, such as most elements' outer s, or in no orbital, as between the atoms. Most metals' empty p shells aren't projected on, so their neighbours' counts and shares take in part of that weight.", "The d shell of Pu is wide enough to take in part of the neighbours' states, so its weight in the filled states can be too high.", "The remaining notes are on the crystal's structure and ground state.", "With spin–orbit coupling a gap in r²SCAN+U is usually too narrow, so it needn't be nearer the real one than the gap without.", "r²SCAN+U can choose the wrong magnetic order, or give one to a crystal that really has none."], "caution": "The crystal's structure or ground state is in some doubt; see the notes after the results.", "structure": {"cell": {"a": 8.782, "b": 12.032, "c": 9.999, "beta": 112.89}, "sites": [["K", "4e", 0, 0.3568, 0.25], ["Li", "4e", 0, 0.6895, 0.25], ["Pu", "4a", 0, 0, 0], ["Cl", "4e", 0, 0.097, 0.25], ["Cl", "8f", 0.1223, 0.1991, 0.624], ["Cl", "8f", 0.183, 0.4326, 0.932]], "relaxed_in": "r²SCAN+U (U = 1 eV on Pu)", "starting_structure": "a calculated one from the Alexandria database"}, "values": {"filled_shells": {"K 3p": {"electrons_per_atom": 6.0, "centre_eV": -12.77, "lower_mark_eV": -12.9, "upper_mark_eV": -12.7}, "Pu 6d": {"electrons_per_atom": 1.8, "centre_eV": null, "lower_mark_eV": null, "upper_mark_eV": -2.6}, "Pu 5f": {"electrons_per_atom": 5.2, "centre_eV": -0.55, "lower_mark_eV": -2.3, "upper_mark_eV": 0.0}, "Cl 3p": {"electrons_per_atom": 5.5, "centre_eV": -2.65, "lower_mark_eV": -3.6, "upper_mark_eV": -2.0}}, "shares_within_0.3_eV_of_the_valence_band_top_percent": {"Pu 5f": 92, "Cl 3p": 7, "the rest": 1}, "shares_within_0.3_eV_of_the_conduction_band_bottom_percent": {"Pu 5f": 92, "Cl 3p": 6, "the rest": 2}, "shares_of_the_highest_filled_state_percent": {"Pu 5f": 99, "Cl 3p": 1}, "shares_of_the_lowest_empty_state_percent": {"Pu 5f": 94, "Cl 3p": 5, "the rest": 2}, "other_spins_edge_below_the_valence_band_top_eV": 1.76, "other_spins_edge_above_the_conduction_band_bottom_eV": 1.67, "top_and_bottom_have_opposite_spins": false}, "ground_state": {"method": "r²SCAN+U", "program": "dft", "energy_above_hull_meV_per_atom": 42, "magnetic_order": "ferromagnetic", "kind_of_order_is_decided_in_this_method": false}, "notes_on_the_results": {"notes": ["Part of Pu 6d lies far down, among the s bands, which pull its lower mark down to −14.9 eV, and can pull its centre too, which comes out at −5.76 eV, so neither is given as a value.", "The highest energy at which K 3p holds most of the states is −12.67 eV, and the next band begins 8.15 eV above that.", "The remaining notes are on the crystal's structure and ground state.", "The ground state's moments on plutonium are the spins alone, without the orbital moments that spin–orbit coupling brings. The real moments on plutonium, and their order, may be quite different, or they may vanish.", "The magnetic order is undecided, since the lowest states are too close to rank with confidence.", "The electrons with a U may settle in several states, and this is the lowest that a search found in this cell."]}, "run_times": {"this_property": ["r²SCAN+U single point with density of states (16 atoms, 48 k-points, 486-point k-mesh for the density of states, spin-polarised): 91 s on 16 vCPUs (Intel Xeon)."]}}